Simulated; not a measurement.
{"formula": "WS2", "space_group": "P-6m2", "property": "point defect", "of": {"defect": "interstitial H"}, "method": {"name": "HSE06 supercell at one k-point, with the atoms held where r²SCAN+rVV10 left them after a search in PBEsol, and corrected for its size", "program": "VASP 6.6.1, with our DFT code for the band gap and the permittivities, and pydefect 0.10.1 for the correction"}, "notes": ["Charges from +1 to −1 were calculated, in a supercell of 81 atoms whose images lie 9.5 Å apart. There, at one mean-value k-point, away from Γ, VASP relaxed 13 defect structures with PBEsol, and then, with r²SCAN+rVV10, the best at each charge that the defect held. A relaxation stops, often at its first step in the second functional, once it is predicted to gain under 4 meV more in the first or 8 meV in the second, and that gain is counted. One that runs out of steps may have up to 50 meV left. The size correction (after Kumagai and Oba) uses a static permittivity of 4.8 to 12.9 by axis.", "Only its likeliest places were calculated, so a lower one may have been missed. Only the nearest neighbours are listed, so longer bonds may be left out.", "The remaining notes are on the crystal's structure and ground state.", "The gap in r²SCAN+rVV10 is typically 20 to 30% too narrow, by our tests."], "caution": "Some of these results are doubtful; see the notes after them.", "values": {"host_band_gap_eV": 1.68, "stable_charges": [1, 0, -1], "transition_levels": [{"charges": "+1/0", "above_valence_band_eV": 1.25, "below_conduction_band_eV": 0.44}, {"charges": "0/-1", "above_valence_band_eV": 1.62, "below_conduction_band_eV": 0.06}]}, "structure": {"cell": {"a": 3.169, "c": 19.319}, "sites": [["W", "1a", 0, 0, 0], ["W", "2h", "1/3", "2/3", 0.3233], ["S", "2g", 0, 0, 0.2424], ["S", "2g", 0, 0, 0.4042], ["S", "2h", "1/3", "2/3", 0.0809]], "relaxed_in": "r²SCAN+rVV10", "starting_structure": "a calculated one from the Alexandria database"}, "ground_state": {"method": "r²SCAN+rVV10", "program": "our DFT code", "energy_above_hull_meV_per_atom": 8, "magnetic_order": "none"}, "notes_on_the_results": {"notes": ["VASP then ran HSE06 on three of the defect's structures and on the perfect cell, with the atoms held. Those are the states that were stable in r²SCAN or might become so, and the hybrid hasn't tested any other charge. The valence-band top is the perfect cell's highest level, moved by r²SCAN's step from its k-point to the true top, and the gap of 1.7 eV is HSE06's by our DFT code. These values leave out spin–orbit coupling, which narrows the ground state's gap by 0.07 eV.", "As the Fermi level rises through the gap, the defect's charge goes from +1 to 0, then −1. (+1/0) lies 1.25 eV above the valence-band top and 0.44 eV below the conduction-band bottom. (0/−1) lies 1.62 eV above the valence-band top and 0.06 eV below the conduction-band bottom.", "Counting from the valence-band top, the study from r²SCAN+rVV10's energies, in the same gap, has (+1/0) at 1.08 eV; (0/−1) at 1.44 eV.", "At a charge of +1, it has 1 S at 1.40 Å. At a charge of 0, with one unpaired electron and 68% of the atoms' spin on one W, it has 1 S at 1.43 Å. At a charge of −1, it has 6 S at 2.27 to 2.45 Å.", "Not every starting structure settled in the search for a distortion that traps an electron at a charge of +1, so a lower state at a charge of 0 may have been missed.", "The level (0/−1) lies so near the conduction-band bottom that the charge −1 may not be stable.", "The remaining notes are on the crystal's structure and ground state.", "The crystal lies 8 meV per atom above another structure of this formula, a measured one (COD 9012191) in space group P6_3/mmc."], "on_the_method": {"known_error": "This sort of defect wasn't checked systematically, but donors' levels deeper than 0.1 eV were 0.3 eV from measured ones on average, and anion vacancies' 0.5 eV."}}, "run_times": {"this_property": ["Our DFT code, r²SCAN single point, 2 runs (9 atoms): 6 s (98 k-points) and 12 s (288 k-points) on 4 vCPUs (AMD EPYC).", "Our DFT code, r²SCAN single point with band energies, 3 runs (9 atoms, 98 k-points): from 6 s (bands at 8 k-points) to 14 s (bands at 67 k-points) on 4 vCPUs (AMD EPYC), summing to 29 s.", "Our DFT code, HSE06 single point with band energies (9 atoms, 162 k-points, bands at 2 k-points): 59 s on 16 vCPUs (Intel Xeon).", "Our DFT code, r²SCAN single point with band energies (9 atoms, 162 k-points, bands at 4 k-points): 9 s on 4 vCPUs (Intel Xeon).", "Our DFT code, r²SCAN DFPT Γ-point phonons, permittivity and Born charges with their ground state (9 atoms, 162 k-points, further k-points of its own for the field's response): 32 s on 16 vCPUs (Intel Xeon).", "pydefect, finite-size charge corrections, 22 runs: 2 to 6 s each on 4 vCPUs, summing to 65 s.", "Its runs, timed or not, include those on the perfect crystal, and the semilocal search for the defect's structures."]}}